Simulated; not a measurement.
{"formula": "Cu2ZnO4", "space_group": "Pbcm", "property": "effective masses", "method": {"name": "r²SCAN without spin–orbit coupling or phonons, as the bare bands' conductivity masses, averaged over each edge's carriers at 300 K", "program": "The DFT code and BoltzTraP2 26.3.1", "known_error": "We have no test on the edges of a gap that may lie between d levels, whose masses depend strongly on the functional."}, "notes": ["A carrier's mass is the harmonic mean over directions.", "The distance to the next band is the least at one k-point, among the states within 0.1 eV of the edge.", "Coordinates of k are in the reciprocal axes of the conventional cell.", "The remaining notes are on the crystal's structure and ground state.", "The gap of an oxide of Zn, Cd, In or tetravalent Sn in r²SCAN is often half the real one."], "caution": "Some of these results are doubtful; see the notes after them.", "structure": {"cell": {"a": 3.038, "b": 9.821, "c": 9.125}, "sites": [["Cu", "8e", 0.1563, 0.1152, 0.0691], ["Zn", "4d", 0.3636, 0.8482, 0.25], ["O", "4c", 0.5074, 0.25, 0], ["O", "4d", 0.1414, 0.2008, 0.25], ["O", "8e", 0.1344, 0.0436, 0.616]], "relaxed_in": "r²SCAN", "starting_structure": "a calculated one from the Materials Project"}, "values": {"electron_mass_mₑ": 0.98, "electron_masses_by_direction_mₑ": {"along c": 0.42, "along b": 1.6, "along a": 14}, "electron_density_of_states_mass_mₑ": 2.2, "effective_density_of_conduction_states_at_300_K_per_cm3": 8.1e+19, "conduction_bottom_at": "zone-boundary point k = (0.5, 0, 0)", "distance_to_the_next_conduction_band_eV": 0.4, "hole_mass_mₑ": 2.7, "hole_masses_by_direction_mₑ": {"along a": 1.3, "along c": 6.0, "along b": 6.9}, "hole_density_of_states_mass_mₑ": 5.8, "effective_density_of_valence_states_at_300_K_per_cm3": 3.5e+20, "valence_top_at": "near k = (0, 0.27, 0)", "distance_to_the_next_valence_band_eV": 0.0}, "ground_state": {"method": "r²SCAN", "program": "dft", "energy_above_hull_meV_per_atom": 68, "magnetic_order": "none"}, "notes_on_the_results": {"notes": ["The gap of these bands, 0.32 eV, is well under HSE06's with spin–orbit coupling, 1.71, but HSE06 can overstate the gaps of such compounds, so either may be the nearer.", "The remaining notes are on the crystal's structure and ground state.", "The crystal lies 68 meV per atom above another structure of this formula, one from the Materials Project in space group Fd-3m."]}, "run_times": {"this_property": ["r²SCAN single point with band energies, 6 runs (28 atoms, 90 k-points): from 12 s (bands at 44 k-points) to 81 s (bands at 320 k-points) on 16 vCPUs (AMD EPYC), summing to 3.8 min.", "r²SCAN single point with band energies (28 atoms, 90 k-points, bands at 1 k-point): 18 s on 4 vCPUs (AMD EPYC).", "BoltzTraP2, band interpolation and Boltzmann transport (28 atoms, 10 bands, 755 irreducible k-points): 19 s on 4 vCPUs (AMD EPYC).", "Together these used 64 vCPU-minutes."]}}